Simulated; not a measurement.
{"formula": "Ag2Mn2InS6", "space_group": "C2/m", "property": "plasma frequency and Fermi velocity", "method": {"name": "r²SCAN", "program": "The DFT code and BoltzTraP2 26.3.1", "known_error": "In our tests on 28 metals, its plasma frequencies missed the measured ones by 13% in the median and were mostly too high, most of all in the magnets Fe and FeSn, at 1.7 and 2.6 times the measured."}, "notes": ["BoltzTraP2 interpolated the bands from 2114 irreducible k-points. The sums over the Fermi surface are at 300 K, without spin–orbit coupling. The plasma frequency is Drude's, unscreened. All electrons are taken to have one mean free path λ, which isn't calculated. Correlations that make electrons heavier are left out.", "These are the figures of the magnetic order that is given, and can change much with that order.", "The remaining notes are on the crystal's structure and ground state.", "Without a U, r²SCAN can turn an insulating sulfide or selenide with moments into a metal, as r²SCAN did GaV₄S₈ in our tests, though most such metals had no gap in HSE06 either.", "r²SCAN can give a metal moments that are too large, or that the real one lacks, and can choose the wrong order."], "values": {"plasma_frequency_eV": 1.77, "rms_fermi_velocity_1e5_m_per_s": 2.81, "resistivity_times_mean_free_path_1e-16_ohm_m2": 48.1, "lowest_plasma_frequency_eV": 1.3, "highest_plasma_frequency_eV": 1.98, "resistivity_times_mean_free_path_along_best_axis_1e-16_ohm_m2": 39.7, "resistivity_times_mean_free_path_along_worst_axis_1e-16_ohm_m2": 78.9, "spin_polarisation_of_current_percent": 100}, "structure": {"cell": {"a": 6.208, "b": 10.829, "c": 6.61, "beta": 107.16}, "sites": [["Ag", "4g", 0, 0.1584, 0], ["Mn", "4h", 0, 0.3335, 0.5], ["In", "2c", 0, 0, 0.5], ["S", "4i", 0.286, 0, 0.2816], ["S", "8j", 0.2394, 0.18, 0.7202]], "relaxed_in": "r²SCAN", "starting_structure": "a calculated one from the Alexandria database"}, "ground_state": {"method": "r²SCAN", "program": "dft", "energy_above_hull_meV_per_atom": 54, "magnetic_order": "ferromagnetic"}, "notes_on_the_results": {"notes": ["The plasma frequency is 1.98 eV at 14° from [10−1], 1.94 at 11° from [101] and 1.30 along b, with a root mean square of 1.77.", "The resistivity times λ is 39.7 × 10⁻¹⁶ Ω m² at 7° from a, 40.9 at 7° from the normal to the ab plane and 78.9 along b, with a harmonic mean of 48.1.", "The mean plasma frequency is 1.77 eV for the majority spin and 0.00 eV for the minority spin, which add in squares. In these sums the two spins have 0.29 and 0.00 states per eV and atom. With one relaxation time, the current's spin polarisation is 100%, in favour of the majority spin."]}, "run_times": {"this_property": ["r²SCAN single point with band energies, 11 runs (11 atoms, 8×8×8 k-mesh, spin-polarised): from 18 s (bands at 109 k-points) to 79 s (bands at 528 k-points) on 16 vCPUs, summing to 7.4 min.", "BoltzTraP2, band interpolation and Boltzmann transport, 4 runs (11 atoms): from 3 s (6 bands, 109 irreducible k-points) to 26 s (7 bands, 2,114 irreducible k-points) on 4 vCPUs (AMD EPYC), summing to 37 s.", "Together these used 2.0 vCPU-hours."]}}